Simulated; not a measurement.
{"material": "amorphous Ge₂₂In₁₄Te₆₄", "family": "selector and phase-change alloys", "design": {"base": "Te", "second": "Ge", "second_percent": 22, "third": "In", "third_percent": 14, "fourth": null, "fourth_percent": 0}, "nominal_atomic_percent": {"Ge": 22.0, "In": 14.0, "Te": 64.0}, "method": "One cell of this glass, which learned potentials quenched from the melt and DFT then relaxed. One cell's values scatter about the glass's. The melts were cooled under a load, which was chosen to bring six trial glasses near their measured densities. So fast a quench leaves more disorder than a real glass has, and the composition may really crystallise or unmix. VASP then calculated the cells in r²SCAN+rVV10 at one k-point, without spin. A cell counts as relaxed if no force is over 0.15 eV/Å. A learned potential proposes how the ions follow a strain or a field, and directions in which it slides are pinned. That can leave one cell's modulus a fifth too high. The moduli are Voigt's averages, an upper bound. Neighbours are counted within 0.4 Å of the sum of their covalent radii but not across four-membered rings, and their means are over the atoms. The mean bond length averages each kind of bond's median. The formation energy is from the elements' crystals and molecules, whose runs had their own cutoff and k-meshes, with no correction. The electrons' responses are plain r²SCAN's. The spectrum is of independent electrons on a finer mesh, with the empty bands raised by HSE06's shift. Tauc's line is fitted where α is 100,000 to 400,000 per cm. The index is at 1550 nm, from that spectrum alone. The index leaves out the defects' absorption, below the Tauc gap or under 0.25 eV in r²SCAN. A nearly gapless cell's index can be a fifth from the others'.", "check_against_measurements": {"summary": "Against measurements on chalcogenide films and glasses, this method's mean error, and its root-mean-square error in a change, were: density 3% low and 4% (32 cases, and 1 with no value); Young's modulus 14% low and 20% (32 cases); index 7% high and 11% (18 cases); dielectric constant κ 4% high and 24% (8 cases, and 2 with no value); Tauc gap 22% low and 29% (27 cases). Over amorphous materials of all sorts, they were 1% high and 2% for 50 bond lengths, and 1% high and 13% for 53 coordination numbers. Between like materials the Tauc gap did no better than predicting no change. There were too few cases to judge dielectric constant κ. No formation energy or thermal conductivity was compared.", "properties": {"density": {"bar": "met", "least_change_taken_as_resolved": "10%"}, "Young's modulus": {"bar": "missed, with an error in a change of 20%, against a bar of 13% and 44% for predicting no change", "least_change_taken_as_resolved": "22%"}, "refractive index": {"bar": "missed, with an error in a change of 11%, against a bar of 3.5% and 22% for predicting no change", "least_change_taken_as_resolved": "13%"}, "mean bond length": {"bar": "missed, with an error in a change of 2.7% among films, against a bar of 2% and 22% for predicting no change", "least_change_taken_as_resolved": "4%"}, "mean coordination number": {"bar": "missed, with an error in a change of 13% (15% among films), against a bar of 10% and 69% for predicting no change", "least_change_taken_as_resolved": "17%"}}, "failed": {"Tauc gap, between like materials": "an error in a change of 29%, against a bar of 9% and 24% for predicting no change"}}, "atoms_in_the_cell": {"Ge": 22, "In": 14, "Te": 64}, "density_g_per_cm3": 5.435, "youngs_modulus_gpa": 20.64, "mean_coordination": 2.94, "mean_bond_length_angstrom": 2.757, "formation_energy_ev_per_atom": -0.066, "bulk_modulus_gpa": 16.696, "shear_modulus_gpa": 7.975, "failures": [], "structure_from_the_learned_potential": {"cubic_cell_side_angstrom": 14.979, "positions_angstrom": {"Ge": [[13.373, 0.038, 14.799], [13.288, 5.031, 8.584], [5.904, 5.324, 11.937], [9.261, 11.488, 11.83], [2.859, 7.135, 0.346], [4.419, 13.926, 12.767], [3.563, 6.137, 8.624], [9.032, 1.224, 5.39], [13.727, 1.557, 9.443], [8.544, 4.784, 3.486], [11.166, 9.766, 9.15], [12.622, 8.028, 6.429], [4.06, 6.497, 4.486], [7.727, 10.183, 8.303], [4.27, 1.252, 13.97], [8.046, 14.668, 13.616], [0.261, 13.511, 9.81], [12.07, 5.846, 5.391], [0.89, 9.774, 7.868], [11.503, 1.881, 8.408], [0.26, 1.52, 0.917], [8.203, 0.864, 7.776]], "In": [[13.306, 10.998, 3.851], [12.552, 3.917, 2.026], [8.977, 8.086, 11.53], [8.491, 3.6, 0.256], [14.364, 9.903, 0.294], [5.692, 3.58, 6.421], [6.209, 13.678, 5.166], [6.626, 6.945, 1.137], [4.458, 10.355, 7.172], [3.764, 0.205, 8.595], [10.43, 12.398, 1.205], [1.875, 12.585, 0.484], [5.963, 12.474, 1.431], [0.063, 9.954, 11.744]], "Te": [[10.041, 2.681, 2.395], [9.353, 6.208, 14.585], [7.336, 3.159, 8.594], [6.441, 6.102, 5.418], [6.867, 0.096, 0.869], [11.914, 12.186, 5.962], [3.009, 7.833, 6.639], [4.281, 12.428, 3.633], [14.502, 7.777, 13.454], [13.613, 14.836, 11.389], [7.304, 9.758, 12.943], [2.186, 11.907, 6.847], [9.888, 0.415, 9.771], [12.015, 14.618, 2.256], [3.024, 2.542, 10.159], [1.848, 1.541, 12.712], [5.111, 1.459, 4.63], [5.645, 2.218, 11.628], [14.135, 4.492, 6.208], [2.339, 4.594, 3.902], [4.349, 8.157, 2.476], [3.998, 4.637, 14.766], [14.709, 8.96, 5.214], [6.251, 4.177, 1.96], [2.526, 9.334, 10.552], [6.301, 13.979, 8.035], [9.467, 12.026, 9.073], [11.283, 9.666, 12.011], [2.737, 0.778, 5.989], [8.841, 13.765, 4.432], [9.693, 4.807, 5.907], [5.594, 10.406, 9.724], [11.647, 1.105, 5.954], [13.315, 7.621, 8.948], [14.75, 3.805, 10.313], [12.963, 4.359, 14.246], [14.536, 2.385, 3.275], [13.923, 11.229, 9.343], [0.957, 5.975, 1.913], [1.199, 3.813, 14.581], [5.977, 6.422, 9.443], [11.877, 9.953, 1.629], [4.253, 11.676, 14.173], [2.501, 0.212, 1.403], [6.792, 13.522, 11.657], [10.43, 13.5, 13.464], [8.181, 10.871, 1.766], [2.915, 13.166, 10.546], [9.095, 7.205, 2.486], [8.385, 2.158, 12.816], [12.442, 6.527, 2.975], [9.046, 7.929, 8.697], [11.862, 1.92, 13.593], [10.661, 9.736, 6.046], [2.989, 3.907, 7.369], [14.42, 13.266, 2.711], [1.422, 10.378, 2.173], [10.825, 4.345, 8.94], [8.679, 5.341, 11.827], [5.515, 7.628, 13.574], [1.942, 6.609, 10.627], [14.759, 12.176, 13.515], [0.015, 0.085, 7.687], [6.913, 10.381, 5.822]]}}, "structure_relaxed_by_dft": {"cubic_cell_side_angstrom": 15.146, "positions_angstrom": {"Ge": [[13.454, 15.146, 15.07], [13.398, 5.057, 8.671], [5.802, 5.361, 11.891], [9.477, 11.41, 12.172], [2.956, 6.919, 0.157], [4.504, 13.972, 12.888], [3.61, 6.327, 8.522], [9.1, 1.491, 5.403], [13.826, 1.473, 9.633], [8.779, 4.838, 3.449], [11.283, 9.807, 9.332], [12.731, 8.145, 6.54], [4.062, 6.725, 4.467], [7.828, 10.403, 8.589], [4.436, 1.252, 14.012], [8.135, 14.705, 13.685], [0.35, 13.576, 10.048], [12.222, 5.963, 5.454], [0.903, 9.84, 8.089], [11.631, 1.819, 8.485], [0.219, 1.536, 0.932], [8.213, 1.001, 7.76]], "In": [[13.263, 11.247, 4.056], [12.742, 3.994, 2.048], [9.072, 8.049, 11.714], [8.571, 3.518, 0.189], [14.566, 10.106, 0.463], [5.677, 3.733, 6.372], [6.216, 14.125, 5.143], [6.688, 6.926, 1.178], [4.557, 10.65, 7.357], [3.795, 0.319, 8.719], [10.552, 12.56, 1.238], [1.996, 12.76, 0.431], [6.019, 12.6, 1.494], [0.208, 10.057, 11.992]], "Te": [[10.22, 2.754, 2.361], [9.41, 6.101, 14.562], [7.271, 3.284, 8.591], [6.469, 6.23, 5.3], [6.847, 0.055, 0.721], [11.697, 12.364, 6.07], [3.104, 8.154, 6.629], [4.387, 12.549, 3.765], [14.849, 7.959, 13.819], [13.861, 14.919, 11.617], [7.431, 9.706, 13.221], [2.142, 12.036, 7.092], [9.838, 0.515, 9.8], [12.088, 14.786, 2.335], [3.188, 2.635, 10.376], [1.996, 1.488, 12.7], [4.955, 1.6, 4.602], [5.877, 2.166, 11.738], [14.27, 4.555, 6.292], [2.281, 4.821, 4.028], [4.287, 8.206, 2.309], [4.102, 4.336, 14.978], [14.785, 9.221, 5.382], [6.451, 4.13, 2.024], [2.623, 9.301, 10.733], [6.325, 14.247, 8.022], [9.653, 12.137, 9.459], [11.477, 9.527, 12.162], [2.715, 0.821, 6.112], [8.812, 14.253, 4.273], [9.872, 4.879, 5.929], [5.65, 10.657, 9.989], [11.709, 1.085, 6.007], [13.322, 7.669, 9.093], [14.799, 3.77, 10.445], [13.189, 4.357, 14.399], [14.749, 2.46, 3.302], [14.136, 11.322, 9.595], [0.963, 5.852, 1.765], [1.2, 3.805, 14.649], [5.988, 6.684, 9.43], [12.009, 10.111, 1.707], [4.332, 11.717, 14.366], [2.52, 0.277, 1.22], [6.869, 13.498, 11.737], [10.591, 13.531, 13.599], [8.283, 11.054, 1.837], [3.084, 13.22, 10.552], [9.285, 7.21, 2.29], [8.565, 2.044, 12.927], [12.605, 6.623, 3.004], [9.141, 8.088, 8.858], [12.051, 1.944, 13.724], [10.7, 9.788, 6.156], [2.989, 4.091, 7.323], [14.568, 13.315, 2.735], [1.439, 10.773, 2.347], [10.948, 4.293, 8.991], [8.606, 5.296, 11.814], [5.605, 7.573, 13.717], [1.967, 6.583, 10.548], [14.964, 12.312, 13.733], [0.048, 15.113, 7.934], [7.066, 10.715, 6.1]]}}, "run_times": ["melt and quench on a learned NEP in LAMMPS, and an anneal on PET-MAD-S 1.6, 6 runs (100 atoms): 1,011 to 1,235 s each on 4 vCPUs (AMD EPYC).", "r²SCAN+rVV10 relaxation in VASP, 6 runs (100 atoms): 503 to 1,126 s each on 16 vCPUs (AMD EPYC).", "r²SCAN response to a field in VASP, with no result: 118 s on 16 vCPUs (AMD EPYC).", "r²SCAN+rVV10 elastic constants in VASP, 6 runs (100 atoms): 908 to 2,248 s each on 16 vCPUs (AMD EPYC, Intel Xeon).", "HSE06 levels in VASP, 4 runs (100 atoms): 185 to 364 s each on 16 vCPUs (AMD EPYC).", "r²SCAN optical spectrum in VASP, 4 runs (100 atoms): 579 to 743 s each on 16 vCPUs (AMD EPYC, Intel Xeon).", "r²SCAN response to a field in VASP, 3 runs (100 atoms): 2,655 to 4,815 s each on 16 vCPUs (AMD EPYC).", "r²SCAN+rVV10 force constants in VASP, 3 runs (100 atoms): 787 to 1,090 s each on 16 vCPUs (AMD EPYC)."]}